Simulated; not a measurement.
{"series": "the Ge vacancy in a stack of SiO₂ on strained Si₀.₇₅Ge₀.₂₅(110), by its depth at interface 2, strained Si₀.₇₅Ge₀.₂₅(110) under SiO₂", "what_changes": "its depth, and with it the local bonds and strain, and the potential of any built-in field, which in a glass is an accident of this small cell", "about": "These values are gathered from the members' own records, and the series may have further members that aren't given here. A pair of members is compared in the methods that have both. The methods disagree on it if two put it in opposite orders, each by more than any stated margin, and it's otherwise too close to tell if one is within that margin. Signs are counted likewise. A percentage is null where the mean size is within the margin. Agreement between methods doesn't show that they're right.", "quantities": [{"quantity": "the level 0/−1, in eV over the valence edge of Si₀.₇₅Ge₀.₂₅", "methods_and_checks": ["Plane-wave PAW DFT, with waves that fade out about a cutoff of 510 eV and end at 561, the one k-point (¼, ¼, ¼) and 0.01 eV of Gaussian smearing. The meta-GGA r²SCAN and the screened hybrid HSE06 each relaxed all the atoms, at a fixed lattice. Each cell is a periodic stack of 200 to 350 atoms or so, and a charge's images are corrected for in a model of layered dielectrics. Each charge has the lowest form that a search found near that site with the charge kept at the defect. Where a level lies outside the stack's gap, one of its charges is only metastable, and may lie several eV over a form that gives its carrier to the bands. A layer's band edges are calculated apart, in the same functional on a k-mesh, and lined up by the potential at its inner atoms. They are the bulk material's, and lack a thin layer's confinement, though a monolayer's are those of the lone sheet. A crystal's have r²SCAN's shift from spin–orbit coupling, which nothing else has, and a glass's lie in the tails of its bands. Against 10 measured levels of dangling bonds at Si and SiC under SiO₂, HSE06 was 0.58 eV off on average (28% of the gap). That failed our check, as it did no better between like cases than predicting no change. On Si its +1/0 levels were on average 0.31 eV too low (28%), and its 0/−1 levels 0.13 eV too high (12%). On SiC those of a C adatom over a second-layer C, which may not be the measured centre, were 2.01 eV too high (62%). Against 46 measured levels of main-group defects in bulk crystals, placed in the middle of such stacks' channels, HSE06 gave a value for 43, and was 0.13 eV off on average (7% of the gap). That missed our marks, but beat predicting no change between like cases. Against 24 measured levels of transition metals placed likewise, HSE06 was 0.18 eV off on average (13% of the gap). That passed our check. Against 9 measured levels in insulators, which are less surely assigned, HSE06 gave a value for 7, and was 0.54 eV off on average (8% of the insulator's calculated gap), mostly too low. That missed our marks, but beat predicting no change between like cases. Against 36 measured valence offsets at insulators, HSE06 was 0.73 eV off on average (36% of their size), mostly too low. That missed our marks, but beat predicting no change between like cases. HSE06's isotropic hyperfine couplings were a median of 22% from 9 measured ones. That missed our marks, but beat predicting no change between like cases."], "members": [{"member": "2.6 Å into the Si₀.₇₅Ge₀.₂₅ from interface 2, strained Si₀.₇₅Ge₀.₂₅(110) under SiO₂ (at Ge17, which was bonded to four Si)", "note": "In HSE06 these atoms have left their sites in the clean stack, by up to 2.7 Å: in charge 0, Si8. The energies and levels of such a charge include that rearrangement. In charge 0 the atoms ended in different forms in HSE06 and r²SCAN, so part of their difference is one of structure. In HSE06's charge 0 one of the stack's own H atoms has left its bond (Si8–H124), which makes another defect. Its energy and levels include that reaction. A cell of twice the area moves HSE06's energy of charge 0 by -0.17 eV, so the values aren't converged to better than that.", "HSE06": 0.66, "HISS": 0.92, "TASK": 0.39}, {"member": "4.6 Å into the Si₀.₇₅Ge₀.₂₅ from interface 2, strained Si₀.₇₅Ge₀.₂₅(110) under SiO₂ (at Ge35, which was bonded to four Si)", "note": "In HSE06's charge +1, 0 and −1 the form given has rebonded, so that the defect left the site at which it was made, or spread into the glass. A level to a charge that stayed includes that rearrangement, which needn't be undone when the carrier returns. A cell of twice the area moves HSE06's energy of charge 0 by -0.18 eV, so the values aren't converged to better than that. In HSE06 charge −2 has the same new and broken bonds as the others, with Si19 0.9 Å from the vacant site against their 0.4 to 0.6 Å. So no level includes a rebonding, and all are nearly those of a vacancy on Si19's site. The neutral vacancy on the named site lies 0.53 eV higher (59% of the gap)."}, {"member": "6.5 Å into the Si₀.₇₅Ge₀.₂₅ from interface 2, strained Si₀.₇₅Ge₀.₂₅(110) under SiO₂ (at Ge37, which was bonded to three Si and one Ge)", "note": "In HSE06's charge −2 a neighbouring Si has moved into the vacant site and left its own, which makes another defect. So a level between such a charge and another joins two different defects.", "HSE06": 0.48, "HISS": 0.68, "TASK": 0.3}, {"member": "8.5 Å into the Si₀.₇₅Ge₀.₂₅ from interface 2, strained Si₀.₇₅Ge₀.₂₅(110) under SiO₂ (at Ge55, which was bonded to four Si)", "note": "In HSE06 these two charges are never the lowest together. In r²SCAN charge 0 lies 0.26 eV lower, by its relaxation alone, once the defect has moved to a site nearby, which isn't counted here. In r²SCAN charge −1 lies 0.27 eV lower, by its relaxation alone, once the defect has moved to a site nearby, which isn't counted here. In r²SCAN charge −3 lies 0.56 eV lower, by its relaxation alone, once the defect has moved to a site nearby, which isn't counted here. A cell of twice the area moves HSE06's energy of charge +1 by +0.16 eV, so the values aren't converged to better than that.", "HSE06": 0.52, "HISS": 0.71, "TASK": 0.4, "r²SCAN": 0.28}]}, {"quantity": "the level −1/−2, in eV over the valence edge of Si₀.₇₅Ge₀.₂₅", "methods_and_checks": ["Plane-wave PAW DFT, with waves that fade out about a cutoff of 510 eV and end at 561, the one k-point (¼, ¼, ¼) and 0.01 eV of Gaussian smearing. The meta-GGA r²SCAN and the screened hybrid HSE06 each relaxed all the atoms, at a fixed lattice. Each cell is a periodic stack of 200 to 350 atoms or so, and a charge's images are corrected for in a model of layered dielectrics. Each charge has the lowest form that a search found near that site with the charge kept at the defect. Where a level lies outside the stack's gap, one of its charges is only metastable, and may lie several eV over a form that gives its carrier to the bands. A layer's band edges are calculated apart, in the same functional on a k-mesh, and lined up by the potential at its inner atoms. They are the bulk material's, and lack a thin layer's confinement, though a monolayer's are those of the lone sheet. A crystal's have r²SCAN's shift from spin–orbit coupling, which nothing else has, and a glass's lie in the tails of its bands. Against 10 measured levels of dangling bonds at Si and SiC under SiO₂, HSE06 was 0.58 eV off on average (28% of the gap). That failed our check, as it did no better between like cases than predicting no change. On Si its +1/0 levels were on average 0.31 eV too low (28%), and its 0/−1 levels 0.13 eV too high (12%). On SiC those of a C adatom over a second-layer C, which may not be the measured centre, were 2.01 eV too high (62%). Against 46 measured levels of main-group defects in bulk crystals, placed in the middle of such stacks' channels, HSE06 gave a value for 43, and was 0.13 eV off on average (7% of the gap). That missed our marks, but beat predicting no change between like cases. Against 24 measured levels of transition metals placed likewise, HSE06 was 0.18 eV off on average (13% of the gap). That passed our check. Against 9 measured levels in insulators, which are less surely assigned, HSE06 gave a value for 7, and was 0.54 eV off on average (8% of the insulator's calculated gap), mostly too low. That missed our marks, but beat predicting no change between like cases. Against 36 measured valence offsets at insulators, HSE06 was 0.73 eV off on average (36% of their size), mostly too low. That missed our marks, but beat predicting no change between like cases. HSE06's isotropic hyperfine couplings were a median of 22% from 9 measured ones. That missed our marks, but beat predicting no change between like cases."], "members": [{"member": "2.6 Å into the Si₀.₇₅Ge₀.₂₅ from interface 2, strained Si₀.₇₅Ge₀.₂₅(110) under SiO₂ (at Ge17, which was bonded to four Si)", "note": "In HSE06 these atoms have left their sites in the clean stack, by up to 2.7 Å: in charge 0, Si8. The energies and levels of such a charge include that rearrangement. In charge 0 the atoms ended in different forms in HSE06 and r²SCAN, so part of their difference is one of structure. In HSE06's charge 0 one of the stack's own H atoms has left its bond (Si8–H124), which makes another defect. Its energy and levels include that reaction. A cell of twice the area moves HSE06's energy of charge 0 by -0.17 eV, so the values aren't converged to better than that.", "HSE06": 0.92, "HISS": 1.24, "TASK": 0.93, "r²SCAN": 0.74}, {"member": "4.6 Å into the Si₀.₇₅Ge₀.₂₅ from interface 2, strained Si₀.₇₅Ge₀.₂₅(110) under SiO₂ (at Ge35, which was bonded to four Si)", "note": "In HSE06's charge +1, 0 and −1 the form given has rebonded, so that the defect left the site at which it was made, or spread into the glass. A level to a charge that stayed includes that rearrangement, which needn't be undone when the carrier returns. A cell of twice the area moves HSE06's energy of charge 0 by -0.18 eV, so the values aren't converged to better than that. In HSE06 charge −2 has the same new and broken bonds as the others, with Si19 0.9 Å from the vacant site against their 0.4 to 0.6 Å. So no level includes a rebonding, and all are nearly those of a vacancy on Si19's site. The neutral vacancy on the named site lies 0.53 eV higher (59% of the gap).", "TASK": 0.6}, {"member": "6.5 Å into the Si₀.₇₅Ge₀.₂₅ from interface 2, strained Si₀.₇₅Ge₀.₂₅(110) under SiO₂ (at Ge37, which was bonded to three Si and one Ge)", "note": "In HSE06's charge −2 a neighbouring Si has moved into the vacant site and left its own, which makes another defect. So a level between such a charge and another joins two different defects.", "HSE06": 0.72, "HISS": 0.98, "r²SCAN": 0.53}, {"member": "8.5 Å into the Si₀.₇₅Ge₀.₂₅ from interface 2, strained Si₀.₇₅Ge₀.₂₅(110) under SiO₂ (at Ge55, which was bonded to four Si)", "note": "In HSE06 these two charges are never the lowest together. In r²SCAN charge 0 lies 0.26 eV lower, by its relaxation alone, once the defect has moved to a site nearby, which isn't counted here. In r²SCAN charge −1 lies 0.27 eV lower, by its relaxation alone, once the defect has moved to a site nearby, which isn't counted here. In r²SCAN charge −3 lies 0.56 eV lower, by its relaxation alone, once the defect has moved to a site nearby, which isn't counted here. A cell of twice the area moves HSE06's energy of charge +1 by +0.16 eV, so the values aren't converged to better than that.", "HSE06": 0.47, "HISS": 0.79, "TASK": 0.28, "r²SCAN": 0.27}]}, {"quantity": "the formation energy of charge 0, in eV, with atoms exchanged with their elements", "methods_and_checks": ["Plane-wave PAW DFT, with waves that fade out about a cutoff of 510 eV and end at 561, the one k-point (¼, ¼, ¼) and 0.01 eV of Gaussian smearing. The meta-GGA r²SCAN and the screened hybrid HSE06 each relaxed all the atoms, at a fixed lattice. Each cell is a periodic stack of 200 to 350 atoms or so, and a charge's images are corrected for in a model of layered dielectrics. Each charge has the lowest form that a search found near that site with the charge kept at the defect. Where a level lies outside the stack's gap, one of its charges is only metastable, and may lie several eV over a form that gives its carrier to the bands. A layer's band edges are calculated apart, in the same functional on a k-mesh, and lined up by the potential at its inner atoms. They are the bulk material's, and lack a thin layer's confinement, though a monolayer's are those of the lone sheet. A crystal's have r²SCAN's shift from spin–orbit coupling, which nothing else has, and a glass's lie in the tails of its bands. Against 10 measured levels of dangling bonds at Si and SiC under SiO₂, HSE06 was 0.58 eV off on average (28% of the gap). That failed our check, as it did no better between like cases than predicting no change. On Si its +1/0 levels were on average 0.31 eV too low (28%), and its 0/−1 levels 0.13 eV too high (12%). On SiC those of a C adatom over a second-layer C, which may not be the measured centre, were 2.01 eV too high (62%). Against 46 measured levels of main-group defects in bulk crystals, placed in the middle of such stacks' channels, HSE06 gave a value for 43, and was 0.13 eV off on average (7% of the gap). That missed our marks, but beat predicting no change between like cases. Against 24 measured levels of transition metals placed likewise, HSE06 was 0.18 eV off on average (13% of the gap). That passed our check. Against 9 measured levels in insulators, which are less surely assigned, HSE06 gave a value for 7, and was 0.54 eV off on average (8% of the insulator's calculated gap), mostly too low. That missed our marks, but beat predicting no change between like cases. Against 36 measured valence offsets at insulators, HSE06 was 0.73 eV off on average (36% of their size), mostly too low. That missed our marks, but beat predicting no change between like cases. HSE06's isotropic hyperfine couplings were a median of 22% from 9 measured ones. That missed our marks, but beat predicting no change between like cases."], "members": [{"member": "2.6 Å into the Si₀.₇₅Ge₀.₂₅ from interface 2, strained Si₀.₇₅Ge₀.₂₅(110) under SiO₂ (at Ge17, which was bonded to four Si)", "note": "In HSE06 these atoms have left their sites in the clean stack, by up to 2.7 Å: in charge 0, Si8. The energies and levels of such a charge include that rearrangement. In charge 0 the atoms ended in different forms in HSE06 and r²SCAN, so part of their difference is one of structure. In HSE06's charge 0 one of the stack's own H atoms has left its bond (Si8–H124), which makes another defect. Its energy and levels include that reaction. A cell of twice the area moves HSE06's energy of charge 0 by -0.17 eV, so the values aren't converged to better than that.", "HSE06": 3.5, "HISS": 3.93, "r²SCAN": 3.55}, {"member": "4.6 Å into the Si₀.₇₅Ge₀.₂₅ from interface 2, strained Si₀.₇₅Ge₀.₂₅(110) under SiO₂ (at Ge35, which was bonded to four Si)", "note": "In HSE06's charge +1, 0 and −1 the form given has rebonded, so that the defect left the site at which it was made, or spread into the glass. A level to a charge that stayed includes that rearrangement, which needn't be undone when the carrier returns. A cell of twice the area moves HSE06's energy of charge 0 by -0.18 eV, so the values aren't converged to better than that. In HSE06 charge −2 has the same new and broken bonds as the others, with Si19 0.9 Å from the vacant site against their 0.4 to 0.6 Å. So no level includes a rebonding, and all are nearly those of a vacancy on Si19's site. The neutral vacancy on the named site lies 0.53 eV higher (59% of the gap)."}, {"member": "6.5 Å into the Si₀.₇₅Ge₀.₂₅ from interface 2, strained Si₀.₇₅Ge₀.₂₅(110) under SiO₂ (at Ge37, which was bonded to three Si and one Ge)", "note": "In HSE06's charge −2 a neighbouring Si has moved into the vacant site and left its own, which makes another defect. So a level between such a charge and another joins two different defects.", "HSE06": 3.44, "HISS": 4.04}, {"member": "8.5 Å into the Si₀.₇₅Ge₀.₂₅ from interface 2, strained Si₀.₇₅Ge₀.₂₅(110) under SiO₂ (at Ge55, which was bonded to four Si)", "note": "In r²SCAN charge 0 lies 0.26 eV lower, by its relaxation alone, once the defect has moved to a site nearby, which isn't counted here. In r²SCAN charge −1 lies 0.27 eV lower, by its relaxation alone, once the defect has moved to a site nearby, which isn't counted here. In r²SCAN charge −3 lies 0.56 eV lower, by its relaxation alone, once the defect has moved to a site nearby, which isn't counted here. A cell of twice the area moves HSE06's energy of charge +1 by +0.16 eV, so the values aren't converged to better than that.", "HSE06": 3.85, "HISS": 4.47, "r²SCAN": 3.75}]}, {"quantity": "the formation energy of charge −1, in eV, with atoms exchanged with their elements and the Fermi level at the valence edge of Si₀.₇₅Ge₀.₂₅", "methods_and_checks": ["Plane-wave PAW DFT, with waves that fade out about a cutoff of 510 eV and end at 561, the one k-point (¼, ¼, ¼) and 0.01 eV of Gaussian smearing. The meta-GGA r²SCAN and the screened hybrid HSE06 each relaxed all the atoms, at a fixed lattice. Each cell is a periodic stack of 200 to 350 atoms or so, and a charge's images are corrected for in a model of layered dielectrics. Each charge has the lowest form that a search found near that site with the charge kept at the defect. Where a level lies outside the stack's gap, one of its charges is only metastable, and may lie several eV over a form that gives its carrier to the bands. A layer's band edges are calculated apart, in the same functional on a k-mesh, and lined up by the potential at its inner atoms. They are the bulk material's, and lack a thin layer's confinement, though a monolayer's are those of the lone sheet. A crystal's have r²SCAN's shift from spin–orbit coupling, which nothing else has, and a glass's lie in the tails of its bands. Against 10 measured levels of dangling bonds at Si and SiC under SiO₂, HSE06 was 0.58 eV off on average (28% of the gap). That failed our check, as it did no better between like cases than predicting no change. On Si its +1/0 levels were on average 0.31 eV too low (28%), and its 0/−1 levels 0.13 eV too high (12%). On SiC those of a C adatom over a second-layer C, which may not be the measured centre, were 2.01 eV too high (62%). Against 46 measured levels of main-group defects in bulk crystals, placed in the middle of such stacks' channels, HSE06 gave a value for 43, and was 0.13 eV off on average (7% of the gap). That missed our marks, but beat predicting no change between like cases. Against 24 measured levels of transition metals placed likewise, HSE06 was 0.18 eV off on average (13% of the gap). That passed our check. Against 9 measured levels in insulators, which are less surely assigned, HSE06 gave a value for 7, and was 0.54 eV off on average (8% of the insulator's calculated gap), mostly too low. That missed our marks, but beat predicting no change between like cases. Against 36 measured valence offsets at insulators, HSE06 was 0.73 eV off on average (36% of their size), mostly too low. That missed our marks, but beat predicting no change between like cases. HSE06's isotropic hyperfine couplings were a median of 22% from 9 measured ones. That missed our marks, but beat predicting no change between like cases."], "members": [{"member": "2.6 Å into the Si₀.₇₅Ge₀.₂₅ from interface 2, strained Si₀.₇₅Ge₀.₂₅(110) under SiO₂ (at Ge17, which was bonded to four Si)", "note": "In HSE06 these atoms have left their sites in the clean stack, by up to 2.7 Å: in charge 0, Si8. The energies and levels of such a charge include that rearrangement. In charge 0 the atoms ended in different forms in HSE06 and r²SCAN, so part of their difference is one of structure. In HSE06's charge 0 one of the stack's own H atoms has left its bond (Si8–H124), which makes another defect. Its energy and levels include that reaction. A cell of twice the area moves HSE06's energy of charge 0 by -0.17 eV, so the values aren't converged to better than that.", "HSE06": 4.15, "HISS": 4.85, "r²SCAN": 3.84}, {"member": "4.6 Å into the Si₀.₇₅Ge₀.₂₅ from interface 2, strained Si₀.₇₅Ge₀.₂₅(110) under SiO₂ (at Ge35, which was bonded to four Si)", "note": "In HSE06's charge +1, 0 and −1 the form given has rebonded, so that the defect left the site at which it was made, or spread into the glass. A level to a charge that stayed includes that rearrangement, which needn't be undone when the carrier returns. A cell of twice the area moves HSE06's energy of charge 0 by -0.18 eV, so the values aren't converged to better than that. In HSE06 charge −2 has the same new and broken bonds as the others, with Si19 0.9 Å from the vacant site against their 0.4 to 0.6 Å. So no level includes a rebonding, and all are nearly those of a vacancy on Si19's site. The neutral vacancy on the named site lies 0.53 eV higher (59% of the gap)."}, {"member": "6.5 Å into the Si₀.₇₅Ge₀.₂₅ from interface 2, strained Si₀.₇₅Ge₀.₂₅(110) under SiO₂ (at Ge37, which was bonded to three Si and one Ge)", "note": "In HSE06's charge −2 a neighbouring Si has moved into the vacant site and left its own, which makes another defect. So a level between such a charge and another joins two different defects.", "HSE06": 3.92, "HISS": 4.71, "r²SCAN": 3.61}, {"member": "8.5 Å into the Si₀.₇₅Ge₀.₂₅ from interface 2, strained Si₀.₇₅Ge₀.₂₅(110) under SiO₂ (at Ge55, which was bonded to four Si)", "note": "In r²SCAN charge 0 lies 0.26 eV lower, by its relaxation alone, once the defect has moved to a site nearby, which isn't counted here. In r²SCAN charge −1 lies 0.27 eV lower, by its relaxation alone, once the defect has moved to a site nearby, which isn't counted here. In r²SCAN charge −3 lies 0.56 eV lower, by its relaxation alone, once the defect has moved to a site nearby, which isn't counted here. A cell of twice the area moves HSE06's energy of charge +1 by +0.16 eV, so the values aren't converged to better than that.", "HSE06": 4.37, "HISS": 5.17, "r²SCAN": 4.03}]}, {"quantity": "the formation energy of charge −2, in eV, with atoms exchanged with their elements and the Fermi level at the valence edge of Si₀.₇₅Ge₀.₂₅", "methods_and_checks": ["Plane-wave PAW DFT, with waves that fade out about a cutoff of 510 eV and end at 561, the one k-point (¼, ¼, ¼) and 0.01 eV of Gaussian smearing. The meta-GGA r²SCAN and the screened hybrid HSE06 each relaxed all the atoms, at a fixed lattice. Each cell is a periodic stack of 200 to 350 atoms or so, and a charge's images are corrected for in a model of layered dielectrics. Each charge has the lowest form that a search found near that site with the charge kept at the defect. Where a level lies outside the stack's gap, one of its charges is only metastable, and may lie several eV over a form that gives its carrier to the bands. A layer's band edges are calculated apart, in the same functional on a k-mesh, and lined up by the potential at its inner atoms. They are the bulk material's, and lack a thin layer's confinement, though a monolayer's are those of the lone sheet. A crystal's have r²SCAN's shift from spin–orbit coupling, which nothing else has, and a glass's lie in the tails of its bands. Against 10 measured levels of dangling bonds at Si and SiC under SiO₂, HSE06 was 0.58 eV off on average (28% of the gap). That failed our check, as it did no better between like cases than predicting no change. On Si its +1/0 levels were on average 0.31 eV too low (28%), and its 0/−1 levels 0.13 eV too high (12%). On SiC those of a C adatom over a second-layer C, which may not be the measured centre, were 2.01 eV too high (62%). Against 46 measured levels of main-group defects in bulk crystals, placed in the middle of such stacks' channels, HSE06 gave a value for 43, and was 0.13 eV off on average (7% of the gap). That missed our marks, but beat predicting no change between like cases. Against 24 measured levels of transition metals placed likewise, HSE06 was 0.18 eV off on average (13% of the gap). That passed our check. Against 9 measured levels in insulators, which are less surely assigned, HSE06 gave a value for 7, and was 0.54 eV off on average (8% of the insulator's calculated gap), mostly too low. That missed our marks, but beat predicting no change between like cases. Against 36 measured valence offsets at insulators, HSE06 was 0.73 eV off on average (36% of their size), mostly too low. That missed our marks, but beat predicting no change between like cases. HSE06's isotropic hyperfine couplings were a median of 22% from 9 measured ones. That missed our marks, but beat predicting no change between like cases."], "members": [{"member": "2.6 Å into the Si₀.₇₅Ge₀.₂₅ from interface 2, strained Si₀.₇₅Ge₀.₂₅(110) under SiO₂ (at Ge17, which was bonded to four Si)", "note": "In HSE06 these atoms have left their sites in the clean stack, by up to 2.7 Å: in charge 0, Si8. The energies and levels of such a charge include that rearrangement. In charge 0 the atoms ended in different forms in HSE06 and r²SCAN, so part of their difference is one of structure. In HSE06's charge 0 one of the stack's own H atoms has left its bond (Si8–H124), which makes another defect. Its energy and levels include that reaction. A cell of twice the area moves HSE06's energy of charge 0 by -0.17 eV, so the values aren't converged to better than that.", "HSE06": 5.07, "HISS": 6.09, "r²SCAN": 4.58}, {"member": "4.6 Å into the Si₀.₇₅Ge₀.₂₅ from interface 2, strained Si₀.₇₅Ge₀.₂₅(110) under SiO₂ (at Ge35, which was bonded to four Si)", "note": "In HSE06's charge +1, 0 and −1 the form given has rebonded, so that the defect left the site at which it was made, or spread into the glass. A level to a charge that stayed includes that rearrangement, which needn't be undone when the carrier returns. A cell of twice the area moves HSE06's energy of charge 0 by -0.18 eV, so the values aren't converged to better than that. In HSE06 charge −2 has the same new and broken bonds as the others, with Si19 0.9 Å from the vacant site against their 0.4 to 0.6 Å. So no level includes a rebonding, and all are nearly those of a vacancy on Si19's site. The neutral vacancy on the named site lies 0.53 eV higher (59% of the gap)."}, {"member": "6.5 Å into the Si₀.₇₅Ge₀.₂₅ from interface 2, strained Si₀.₇₅Ge₀.₂₅(110) under SiO₂ (at Ge37, which was bonded to three Si and one Ge)", "note": "In HSE06's charge −2 a neighbouring Si has moved into the vacant site and left its own, which makes another defect. So a level between such a charge and another joins two different defects.", "HSE06": 4.64, "HISS": 5.69, "r²SCAN": 4.14}, {"member": "8.5 Å into the Si₀.₇₅Ge₀.₂₅ from interface 2, strained Si₀.₇₅Ge₀.₂₅(110) under SiO₂ (at Ge55, which was bonded to four Si)", "note": "In r²SCAN charge 0 lies 0.26 eV lower, by its relaxation alone, once the defect has moved to a site nearby, which isn't counted here. In r²SCAN charge −1 lies 0.27 eV lower, by its relaxation alone, once the defect has moved to a site nearby, which isn't counted here. In r²SCAN charge −3 lies 0.56 eV lower, by its relaxation alone, once the defect has moved to a site nearby, which isn't counted here. A cell of twice the area moves HSE06's energy of charge +1 by +0.16 eV, so the values aren't converged to better than that.", "HSE06": 4.84, "HISS": 5.96, "r²SCAN": 4.3}]}, {"quantity": "the level +1/0, in eV over the valence edge of Si₀.₇₅Ge₀.₂₅", "methods_and_checks": ["Plane-wave PAW DFT, with waves that fade out about a cutoff of 510 eV and end at 561, the one k-point (¼, ¼, ¼) and 0.01 eV of Gaussian smearing. The meta-GGA r²SCAN and the screened hybrid HSE06 each relaxed all the atoms, at a fixed lattice. Each cell is a periodic stack of 200 to 350 atoms or so, and a charge's images are corrected for in a model of layered dielectrics. Each charge has the lowest form that a search found near that site with the charge kept at the defect. Where a level lies outside the stack's gap, one of its charges is only metastable, and may lie several eV over a form that gives its carrier to the bands. A layer's band edges are calculated apart, in the same functional on a k-mesh, and lined up by the potential at its inner atoms. They are the bulk material's, and lack a thin layer's confinement, though a monolayer's are those of the lone sheet. A crystal's have r²SCAN's shift from spin–orbit coupling, which nothing else has, and a glass's lie in the tails of its bands. Against 10 measured levels of dangling bonds at Si and SiC under SiO₂, HSE06 was 0.58 eV off on average (28% of the gap). That failed our check, as it did no better between like cases than predicting no change. On Si its +1/0 levels were on average 0.31 eV too low (28%), and its 0/−1 levels 0.13 eV too high (12%). On SiC those of a C adatom over a second-layer C, which may not be the measured centre, were 2.01 eV too high (62%). Against 46 measured levels of main-group defects in bulk crystals, placed in the middle of such stacks' channels, HSE06 gave a value for 43, and was 0.13 eV off on average (7% of the gap). That missed our marks, but beat predicting no change between like cases. Against 24 measured levels of transition metals placed likewise, HSE06 was 0.18 eV off on average (13% of the gap). That passed our check. Against 9 measured levels in insulators, which are less surely assigned, HSE06 gave a value for 7, and was 0.54 eV off on average (8% of the insulator's calculated gap), mostly too low. That missed our marks, but beat predicting no change between like cases. Against 36 measured valence offsets at insulators, HSE06 was 0.73 eV off on average (36% of their size), mostly too low. That missed our marks, but beat predicting no change between like cases. HSE06's isotropic hyperfine couplings were a median of 22% from 9 measured ones. That missed our marks, but beat predicting no change between like cases."], "members": [{"member": "4.6 Å into the Si₀.₇₅Ge₀.₂₅ from interface 2, strained Si₀.₇₅Ge₀.₂₅(110) under SiO₂ (at Ge35, which was bonded to four Si)", "note": "In HSE06's charge +1, 0 and −1 the form given has rebonded, so that the defect left the site at which it was made, or spread into the glass. A level to a charge that stayed includes that rearrangement, which needn't be undone when the carrier returns. A cell of twice the area moves HSE06's energy of charge 0 by -0.18 eV, so the values aren't converged to better than that. In HSE06 charge −2 has the same new and broken bonds as the others, with Si19 0.9 Å from the vacant site against their 0.4 to 0.6 Å. So no level includes a rebonding, and all are nearly those of a vacancy on Si19's site. The neutral vacancy on the named site lies 0.53 eV higher (59% of the gap).", "HSE06": -0.07, "TASK": -0.3}, {"member": "6.5 Å into the Si₀.₇₅Ge₀.₂₅ from interface 2, strained Si₀.₇₅Ge₀.₂₅(110) under SiO₂ (at Ge37, which was bonded to three Si and one Ge)", "note": "In HSE06's charge −2 a neighbouring Si has moved into the vacant site and left its own, which makes another defect. So a level between such a charge and another joins two different defects.", "HSE06": -0.37, "HISS": -0.11, "TASK": -0.48}, {"member": "8.5 Å into the Si₀.₇₅Ge₀.₂₅ from interface 2, strained Si₀.₇₅Ge₀.₂₅(110) under SiO₂ (at Ge55, which was bonded to four Si)", "note": "In r²SCAN charge 0 lies 0.26 eV lower, by its relaxation alone, once the defect has moved to a site nearby, which isn't counted here. In r²SCAN charge −1 lies 0.27 eV lower, by its relaxation alone, once the defect has moved to a site nearby, which isn't counted here. In r²SCAN charge −3 lies 0.56 eV lower, by its relaxation alone, once the defect has moved to a site nearby, which isn't counted here. A cell of twice the area moves HSE06's energy of charge +1 by +0.16 eV, so the values aren't converged to better than that.", "HSE06": -0.3, "HISS": -0.04, "TASK": -0.47, "r²SCAN": -0.34}]}, {"quantity": "the formation energy of charge +1, in eV, with atoms exchanged with their elements and the Fermi level at the valence edge of Si₀.₇₅Ge₀.₂₅", "methods_and_checks": ["Plane-wave PAW DFT, with waves that fade out about a cutoff of 510 eV and end at 561, the one k-point (¼, ¼, ¼) and 0.01 eV of Gaussian smearing. The meta-GGA r²SCAN and the screened hybrid HSE06 each relaxed all the atoms, at a fixed lattice. Each cell is a periodic stack of 200 to 350 atoms or so, and a charge's images are corrected for in a model of layered dielectrics. Each charge has the lowest form that a search found near that site with the charge kept at the defect. Where a level lies outside the stack's gap, one of its charges is only metastable, and may lie several eV over a form that gives its carrier to the bands. A layer's band edges are calculated apart, in the same functional on a k-mesh, and lined up by the potential at its inner atoms. They are the bulk material's, and lack a thin layer's confinement, though a monolayer's are those of the lone sheet. A crystal's have r²SCAN's shift from spin–orbit coupling, which nothing else has, and a glass's lie in the tails of its bands. Against 10 measured levels of dangling bonds at Si and SiC under SiO₂, HSE06 was 0.58 eV off on average (28% of the gap). That failed our check, as it did no better between like cases than predicting no change. On Si its +1/0 levels were on average 0.31 eV too low (28%), and its 0/−1 levels 0.13 eV too high (12%). On SiC those of a C adatom over a second-layer C, which may not be the measured centre, were 2.01 eV too high (62%). Against 46 measured levels of main-group defects in bulk crystals, placed in the middle of such stacks' channels, HSE06 gave a value for 43, and was 0.13 eV off on average (7% of the gap). That missed our marks, but beat predicting no change between like cases. Against 24 measured levels of transition metals placed likewise, HSE06 was 0.18 eV off on average (13% of the gap). That passed our check. Against 9 measured levels in insulators, which are less surely assigned, HSE06 gave a value for 7, and was 0.54 eV off on average (8% of the insulator's calculated gap), mostly too low. That missed our marks, but beat predicting no change between like cases. Against 36 measured valence offsets at insulators, HSE06 was 0.73 eV off on average (36% of their size), mostly too low. That missed our marks, but beat predicting no change between like cases. HSE06's isotropic hyperfine couplings were a median of 22% from 9 measured ones. That missed our marks, but beat predicting no change between like cases."], "members": [{"member": "4.6 Å into the Si₀.₇₅Ge₀.₂₅ from interface 2, strained Si₀.₇₅Ge₀.₂₅(110) under SiO₂ (at Ge35, which was bonded to four Si)", "note": "In HSE06's charge +1, 0 and −1 the form given has rebonded, so that the defect left the site at which it was made, or spread into the glass. A level to a charge that stayed includes that rearrangement, which needn't be undone when the carrier returns. A cell of twice the area moves HSE06's energy of charge 0 by -0.18 eV, so the values aren't converged to better than that. In HSE06 charge −2 has the same new and broken bonds as the others, with Si19 0.9 Å from the vacant site against their 0.4 to 0.6 Å. So no level includes a rebonding, and all are nearly those of a vacancy on Si19's site. The neutral vacancy on the named site lies 0.53 eV higher (59% of the gap)."}, {"member": "6.5 Å into the Si₀.₇₅Ge₀.₂₅ from interface 2, strained Si₀.₇₅Ge₀.₂₅(110) under SiO₂ (at Ge37, which was bonded to three Si and one Ge)", "note": "In HSE06's charge −2 a neighbouring Si has moved into the vacant site and left its own, which makes another defect. So a level between such a charge and another joins two different defects.", "HSE06": 3.81, "HISS": 4.15, "r²SCAN": 3.81}, {"member": "8.5 Å into the Si₀.₇₅Ge₀.₂₅ from interface 2, strained Si₀.₇₅Ge₀.₂₅(110) under SiO₂ (at Ge55, which was bonded to four Si)", "note": "In r²SCAN charge 0 lies 0.26 eV lower, by its relaxation alone, once the defect has moved to a site nearby, which isn't counted here. In r²SCAN charge −1 lies 0.27 eV lower, by its relaxation alone, once the defect has moved to a site nearby, which isn't counted here. In r²SCAN charge −3 lies 0.56 eV lower, by its relaxation alone, once the defect has moved to a site nearby, which isn't counted here. A cell of twice the area moves HSE06's energy of charge +1 by +0.16 eV, so the values aren't converged to better than that.", "HSE06": 4.15, "HISS": 4.51, "r²SCAN": 4.09}]}]}